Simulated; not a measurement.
{"formula": "Y2NiCoO6", "space_group": "R-3", "property": "effective masses", "method": {"name": "r²SCAN+U without spin–orbit coupling or phonons, as the bare bands' conductivity masses, averaged over each edge's carriers at 300 K", "program": "The DFT code and BoltzTraP2 26.3.1", "known_error": "We have no test on magnets, whose masses depend strongly on the functional and the U."}, "notes": ["A carrier's mass is the harmonic mean over directions.", "The distance to the next band is the least at one k-point, among the states within 0.1 eV of the edge.", "A density-of-states mass is that of one band with both spins which would hold as many carriers.", "The moments are held in their order, which a real crystal may have lost at 300 K. Another order, even of nearly the same energy, can halve or double a heavy mass.", "These masses can depend strongly on the U, and with the same U two codes differed by a quarter in one of our tests. Real carriers in such a crystal may hop as small polarons, which are left out.", "Coordinates of k are in the reciprocal axes of the conventional cell.", "The remaining notes are on the crystal's structure and ground state.", "In our tests on oxides, the gap in r²SCAN with a U missed measured ones by 0.5 eV on average, and was about as often too wide as too narrow.", "r²SCAN+U can choose the wrong magnetic order, or give one to a crystal that really has none."], "caution": "Some of these results are doubtful; see the notes after them.", "values": {"electron_mass_mₑ": 1.3, "electron_masses_by_direction_mₑ": {"in the ab plane": 1.7, "along c": 0.91}, "electron_density_of_states_mass_mₑ": 3.2, "effective_density_of_conduction_states_at_300_K_per_cm3": 1.4e+20, "conduction_bottom_at": "near k = (0.01, 0.33, 0.86)", "distance_to_the_next_conduction_band_of_its_spin_eV": 0.67, "distance_to_the_conduction_bottom_of_the_other_spin_eV": 0.48, "hole_mass_mₑ": 0.77, "hole_masses_by_direction_mₑ": {"in the ab plane": 0.69, "along c": 1.0}, "hole_density_of_states_mass_mₑ": 1.6, "effective_density_of_valence_states_at_300_K_per_cm3": 5.2e+19, "valence_top_at": "zone-boundary point k = (0.5, 0, 0.5)", "distance_to_the_next_valence_band_of_its_spin_eV": 0.16, "distance_to_the_valence_top_of_the_other_spin_eV": 0.75}, "structure": {"cell": {"a": 5.409, "c": 12.546}, "sites": [["Y", "6c", 0, 0, 0.2544], ["Ni", "3a", 0, 0, 0], ["Co", "3b", 0, 0, 0.5], ["O", "18f", 0.0165, 0.4194, 0.2505]], "relaxed_in": "r²SCAN+U (U = 2.4 eV on Ni and 2.3 eV on Co)", "starting_structure": "a calculated one from the Alexandria database"}, "ground_state": {"method": "r²SCAN+U", "program": "dft", "energy_above_hull_meV_per_atom": 49, "magnetic_order": "ferromagnetic"}, "notes_on_the_results": {"notes": ["The gap of these bands, 0.93 eV, is well under HSE06's, 1.75, but HSE06 can overstate the gaps of such compounds, so either may be the nearer.", "The remaining notes are on the crystal's structure and ground state.", "The crystal's relaxation began in space group P-1 with 10 atoms in the primitive cell, and ended within 0.03 Å of the higher symmetry of space group R-3.", "The crystal lies 49 meV per atom above another structure of this formula, one built by analogy with a form of Sm₂NiCoO₆, in space group P2_1/c."]}, "run_times": {"this_property": ["r²SCAN+U single point with band energies, 6 runs (10 atoms, 392 k-points, spin-polarised): from 15 s (bands at 261 k-points) to 30 s (bands at 320 k-points) on 16 vCPUs (AMD EPYC), summing to 2.2 min.", "BoltzTraP2, band interpolation and Boltzmann transport (10 atoms, 5 bands, 777 irreducible k-points): 16 s on 4 vCPUs (AMD EPYC).", "Together these used 36 vCPU-minutes."]}}